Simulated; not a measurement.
{"formula": "ThRuOsGe2", "space_group": "I-4m2", "property": "relaxed structure and formation energy", "method": {"name": "r²SCAN", "program": "our DFT code", "known_error": "On alloys and other crystals with few anions or none in our tests, it missed measured formation enthalpies by 0.05 eV per atom and volumes by 1.5% on average. Its competing phases and elements may have used any of our builds. Put on one zero, their energies agreed within 0.13 meV per atom in nine of ten, but about one magnetic run in fifty ended in another state."}, "notes": ["A learned potential took the relaxation's first steps, and DFT finished it. No distortion of lower symmetry was looked for, except any that an order of spins or orbitals brings, so the crystal may be unstable against one.", "The values with spin–orbit coupling rest on a further run, with no atom moved. All the others leave it out. In our tests on ThN and ThTe, the coupling raised the formation energy by 0.01 eV per atom in our DFT code, but by 0.06 and 0.03 in VASP.", "The hull is built from a list of measured and predicted phases of these elements, in the same method. Most of those were relaxed by a learned potential and then loosely by DFT, which in a few left the potential's cell as it was.", "In our tests the cohesive energies of 22 transition metals missed by 0.4 eV per atom on average, and a compound carries its elements' errors in proportion.", "In our tests the cohesive energies of Th to Cm missed by up to 1 eV per atom.", "The states at the Fermi level are averaged over about 0.1 eV.", "Our list of phases has no other structure of this formula, so none was compared.", "Thorium has no stable isotope, so this crystal is radioactive."], "structure": {"cell": {"a": 4.298, "c": 9.918}, "sites": [["Th", "2a", 0, 0, 0], ["Ru", "2c", 0, 0.5, 0.25], ["Os", "2d", 0, 0.5, 0.75], ["Ge", "4e", 0, 0, 0.369]], "relaxed_in": "r²SCAN", "before_relaxation": {"source": "a calculated one from the Alexandria database", "space_group": "I-4m2", "cell": {"a": 4.313, "c": 9.998}, "sites": [["Th", "2a", 0, 0, 0], ["Ru", "2c", 0, 0.5, 0.25], ["Os", "2d", 0, 0.5, 0.75], ["Ge", "4e", 0, 0, 0.3703]]}}, "values": {"formation_energy_eV_per_atom": -0.621, "energy_above_hull_meV_per_atom": 1, "cohesive_energy_eV_per_atom": 6.24, "band_gap_eV": 0.0, "states_at_fermi_level_per_eV_per_atom": 0.46, "unenhanced_sommerfeld_coefficient_mJ_per_K2_per_mol_of_atoms": 1.08, "density_g_per_cm3": 12.12, "volume_Å3_per_atom": 18.32, "magnetic_order": "none", "formation_energy_with_spin_orbit_eV_per_atom": -0.62, "band_gap_with_spin_orbit_eV": 0.0, "states_at_fermi_level_with_spin_orbit_per_eV_per_atom": 0.47, "dimensions_of_bonding": 3, "is_polar": false, "nearest_neighbours_Å": {"Os–Ge": 2.45, "Ru–Ge": 2.45, "Th–Ru": 3.28}, "neighbours": {"Th": "4 Ru at 3.28 Å, 4 Os at 3.28 Å and 8 Ge at 3.30 Å [2 more Ge at 3.66 Å]", "Ru": "4 Ge at 2.45 Å, 4 Os at 3.04 Å and 4 Th at 3.28 Å", "Os": "4 Ge at 2.45 Å, 4 Ru at 3.04 Å and 4 Th at 3.28 Å", "Ge": "2 Ru at 2.45 Å, 2 Os at 2.45 Å, 1 Ge at 2.60 Å and 4 Th at 3.30 Å [1 more Th at 3.66 Å]"}, "lowest_mixture_of_other_formulas": [{"formula": "ThRu2Ge2", "space_group": "I4/mmm", "share_of_atoms": 0.5, "formation_energy_eV_per_atom": -0.741, "structure_is_from": "the Materials Project"}, {"formula": "Th2Os3Ge5", "space_group": "C2/c", "share_of_atoms": 0.25, "formation_energy_eV_per_atom": -0.543, "structure_is_by_analogy": true}, {"formula": "Th4Os7Ge6", "space_group": "Im-3m", "share_of_atoms": 0.212, "formation_energy_eV_per_atom": -0.544, "structure_is_by_analogy": true}, {"formula": "Os", "share_of_atoms": 0.037}], "energy_above_that_mixture_meV_per_atom": 1}, "notes_on_the_results": {"notes": ["The formation energy is relative to fcc Th, hcp Ru, hcp Os and diamond Ge.", "No lower state came from starting with parallel or opposed spins."]}, "run_times": {"relaxation_and_ground_state": ["The learned potential PET-MAD, first guess at the structure, which DFT may not use (5 atoms): 12 s on 4 vCPUs (AMD EPYC).", "Our DFT code, r²SCAN single point, 11 runs: from 9 s (5 atoms, 432 k-points, light settings) to 42 s (10 atoms, 216 k-points, spin-polarised, light settings) on 4 vCPUs (Intel Xeon), summing to 4.0 min.", "Our DFT code, r²SCAN single point (10 atoms, 256 k-points, spin-polarised, light settings): 15 s on 16 vCPUs (Intel Xeon).", "Our DFT code, r²SCAN relaxation, 2 runs (5 atoms): 15 s (400 k-points, 5 steps) and 47 s (972 k-points, 4 steps) on 4 vCPUs (Intel Xeon).", "Our DFT code, r²SCAN single point with band energies (5 atoms, 512 k-points, bands at 210 k-points): 40 s on 4 vCPUs (Intel Xeon).", "Our DFT code, r²SCAN single point with density of states (5 atoms, 243 k-points, 1,944-point k-mesh for the density of states): 25 s on 4 vCPUs (Intel Xeon).", "Our DFT code, r²SCAN+SOC single point with density of states (5 atoms, 243 k-points, 1,944-point k-mesh for the density of states): 20 s on 16 vCPUs (Intel Xeon).", "Together these used 35 vCPU-minutes."]}}